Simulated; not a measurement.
{"formula": "LiY3SiS7", "space_group": "P6_3", "property": "refractive index and optical absorption", "method": {"name": "r²SCAN by independent particles, moved to HSE06's gap, without excitons, local fields, phonons or spin–orbit coupling", "program": "dft", "known_error": "In our tests on 54 crystals with direct gaps over 1.2 eV, it missed the refractive index measured below the gap by 3% on average, while Abbe numbers were about a quarter too high, and absorption near the edge was often only half the measured."}, "notes": ["The onsets share the error of HSE06's gap. In our tests on 150 semiconductors to which it gave 1 to 4 eV, HSE06 missed the measured gap by 0.3 eV on average, and was up to about 1 eV too narrow in ionic ones.", "The remaining notes are on the crystal's structure and ground state.", "The gap in r²SCAN is typically 20 to 30% too narrow, by our tests."], "structure": {"cell": {"a": 9.818, "c": 5.747}, "sites": [["Li", "2a", 0, 0, 0], ["Y", "6c", 0.1339, 0.3592, 0.2817], ["Si", "2b", "1/3", "2/3", 0.8667], ["S", "2b", "1/3", "2/3", 0.5004], ["S", "6c", 0.0946, 0.2484, 0.7358], ["S", "6c", 0.1056, 0.5817, 0.0146]], "relaxed_in": "r²SCAN", "starting_structure": "a guess, made by putting other elements into another crystal's structure, and relaxing or resizing it with learned potentials"}, "values": {"refractive_index_at_long_wavelengths": 2.5, "electronic_permittivity": 6.23, "refractive_index_at_589_nm": 2.63, "refractive_index_at_589_nm_by_polarisation": {"across c": 2.62, "along c": 2.63}, "birefringence_at_long_wavelengths": 0.008, "birefringence_at_589_nm": 0.008, "abbe_number": 15, "onset_of_direct_absorption_at_1_per_μm_eV": 3.51, "onset_above_band_gap_eV": 0.26, "onset_of_direct_absorption_at_10_per_μm_eV": 3.87, "direct_absorption_at_589_nm_per_μm": 0, "efficiency_of_an_ideal_solar_cell_0.5_μm_thick_by_direct_absorption_percent": 1.2}, "ground_state": {"method": "r²SCAN", "program": "dft", "energy_above_hull_meV_per_atom": 0, "magnetic_order": "none"}, "notes_on_the_results": {"notes": ["Every transition is moved up by 0.55 eV, which makes the least direct gap 3.32 eV, as in HSE06. The band gap in HSE06 is 3.25 eV, and without phonons nothing is absorbed between the two.", "The transition across r²SCAN's least direct gap, at K, is forbidden or nearly so: its Kane energy 2|p|²/m is under 0.01 eV. The first transition at that point whose mean Kane energy is 1 eV or more lies 0.72 eV higher.", "Some polarisation reaches 1 per μm at 3.45 eV, and at 3.66 eV all of them do, a spread of 0.21 eV. By axis, it is first reached at 3.45 eV across c and 3.66 eV along c.", "Up to 10 eV, the mean ε₂, smoothed by 0.1 eV, has a peak of 11 at 6.0 eV."]}, "run_times": {"this_property": ["HSE06 single point with band energies (24 atoms, 36 k-points, bands at 4 k-points): 43 s on 16 vCPUs (AMD EPYC).", "r²SCAN single point with independent-particle optics (24 atoms, 45 k-points, 204 bands, k·p interpolation between the k-points): 2.0 min on 4 vCPUs (Intel Xeon).", "r²SCAN single point with independent-particle optics (24 atoms, 45 k-points, 1 k-point for the optics, 74 empty bands): 55 s on 4 vCPUs (Intel Xeon).", "Together these used 23 vCPU-minutes."]}}